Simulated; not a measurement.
{"material": "amorphous SiO₂/largely crystalline HfO₂ with an oxide layer of 50% Ba and 50% Sr", "family": "dipole layers between amorphous silica and largely crystalline hafnia", "design": {"dopant": "Ba", "codopant": "Sr", "share": 50}, "added_cations_1e14_per_cm2": {"Ba": 3.63, "Sr": 3.63}, "method": "Learned potentials made this structure. NEP89 quenched the two films, and PET-MAD relaxed them, and then, with every mass set to 25 u, melted the middle of the stack at 5000 K, held it at 3200 K for 4.5 ps, cooled it to 1400 K in 9 ps and then to 100 K, and relaxed it. r²SCAN at 500 eV (PAW, Γ point, dipole correction) then relaxed it for up to 12 steps, towards 0.12 eV/Å. Atoms tagged 0 stayed where the potentials put them, and those tagged 2 moved as one body. The undoped stacks' and crystalline oxides' values were calculated beforehand in the DFT code, with the same PAW files. A threshold shift is the vacuum step of a blank, which is the same stack with a layer of HfO₂, less this stack's.", "check_against_measurements": "This method missed its check: for six elements, differences between mean shifts were 0.32 V off, where 0.25 was allowed and predicting no change gives 0.44. That supports a large change's direction, and not its size. The other quantities are unchecked. No measured shift was compared for Ba. Measured with Sr alone, in other stacks: the most negative of five caps of unknown dose (Kirsch et al., Applied Physics Letters, 2008), whose shifts were 0.25 to 0.6 V in size (Sivasubramani et al., VLSI Symposium 2007).", "limits": "There is no silicon channel, gate metal or fixed charge, and the layer was put at the interface by hand. The potentials have no explicit long-range electrostatics. PET-MAD's energies favour large dipoles more than r²SCAN's do, so it probably exaggerates differences between layers. The slab's free faces can set its gap. The melt's height is fixed by an assumed volume for each oxide, which the added thickness mostly repeats.", "note": "This is one small glass. Its step scatters from glass to glass by 0.6 to 1.2 V, depending on the layer, so only the mean of many is a prediction. A state's shares are as the DFT code divides it among the atoms, and another division would give other shares.", "zero_of_the_shifts": "The blank only adds HfO₂ to HfO₂, which should shift nothing, yet its vacuum step lies 0.26 ± 0.05 V from that of the stack with no layer, for an unknown cause. So the zero of these shifts is unsure by about that much, and those from the blank were mostly more negative than the measured ones.", "threshold_shift_of_all_cells_V": {"mean": -1.174, "standard_error": 0.09, "cells": 127, "mean_from_the_stack_with_no_layer": -0.912}, "r2SCAN": {"vacuum_step_hafnia_less_silica_eV": 1.251, "slab_gap_eV": 2.94, "highest_filled_state_shares": {"O": 0.95, "Si": 0.0, "Hf": 0.05, "Ba": 0.0, "Sr": 0.0}, "lowest_empty_state_shares": {"O": 0.7, "Si": 0.19, "Hf": 0.01, "Ba": 0.06, "Sr": 0.04}, "threshold_shift_V": -2.795, "largest_force_left_eV_per_angstrom": 0.031, "dopants": {"Ba": {"effective_coordination_number": 5.26, "oxygen_bond_angstrom": 2.696, "share_of_its_oxygens_on_Si": 0.76, "share_of_its_oxygens_on_Hf": 0.35}, "Sr": {"effective_coordination_number": 4.86, "oxygen_bond_angstrom": 2.475, "share_of_its_oxygens_on_Si": 0.4, "share_of_its_oxygens_on_Hf": 0.67}}, "Si_O_Si_bridges": 43, "oxygens_on_one_Si": 10, "O_O_bonds": 0}, "structure_from_the_learned_potentials": {"cell_angstrom": [10.5, 10.5, 30.0], "elements": "O Si Si Si O O O Si O O O O O O O Si O O Si Si O O Si O O Si O O Si O Si O Si O Si O O O Si O O O O O Si Si O O O Si O O O O Si O O Si O O O O O Si O Si O Si Si Si O O O O O Hf O Hf O O Hf Hf Hf Hf Hf O O O Hf O O O O Hf O Hf O O O O O O O O O O O O O Hf O Hf Hf O Hf Hf O O O O Hf Hf O O O Hf O O Hf O Hf Hf Hf O O O Hf O O O O Hf O O Ba O O O Sr O Ba Sr Ba O Sr Ba O O Sr O", "tags": "1110101001101010110001001000111010000111111011110110101010000101001110101111211111112121212222212212122212221221222111112111222111222211221221211111111111111111", "positions_angstrom": [[0.352, 0.303, 12.794], [6.045, 9.897, 10.365], [1.67, 10.033, 13.366], [6.634, 8.382, 7.718], [6.451, 8.205, 15.555], [3.826, 2.789, 9.032], [6.838, 0.805, 10.542], [9.465, 2.589, 8.485], [0.504, 2.255, 8.022], [8.764, 9.623, 11.864], [8.397, 7.356, 10.57], [0.215, 10.23, 7.979], [6.336, 8.865, 11.63], [9.564, 5.928, 6.298], [4.444, 10.219, 10.243], [0.152, 10.073, 6.344], [10.303, 5.398, 10.624], [10.062, 4.111, 15.138], [8.408, 1.641, 6.049], [4.251, 2.934, 7.493], [5.741, 6.997, 7.719], [2.867, 10.109, 12.268], [5.97, 5.375, 7.64], [7.142, 5.053, 6.577], [6.437, 5.821, 11.663], [5.689, 0.572, 6.311], [8.088, 7.968, 7.174], [10.138, 7.206, 8.608], [1.106, 4.774, 11.408], [1.547, 8.371, 13.497], [6.116, 4.645, 10.669], [8.391, 1.663, 7.683], [3.478, 3.254, 10.501], [6.766, 9.087, 9.16], [2.854, 0.858, 6.356], [1.548, 0.157, 5.684], [4.211, 0.313, 5.641], [1.684, 0.668, 10.155], [9.906, 6.951, 10.182], [2.217, 4.77, 14.802], [4.536, 4.352, 10.969], [8.881, 10.429, 14.488], [1.98, 3.862, 10.446], [4.683, 4.481, 7.194], [9.228, 0.216, 12.957], [6.531, 6.729, 16.265], [8.04, 6.649, 16.995], [9.158, 2.248, 10.041], [3.076, 2.492, 6.431], [0.756, 4.718, 14.248], [8.014, 7.473, 13.231], [6.43, 4.784, 9.076], [8.518, 1.634, 12.462], [9.149, 4.119, 8.089], [7.89, 8.25, 11.859], [2.651, 0.53, 7.966], [0.306, 7.8, 11.272], [9.586, 7.378, 7.075], [9.504, 0.503, 5.65], [8.792, 3.213, 5.65], [6.974, 1.133, 5.46], [3.571, 1.946, 11.438], [6.045, 9.573, 6.805], [3.138, 0.462, 10.926], [5.433, 1.809, 7.347], [8.686, 4.574, 6.595], [0.6, 3.977, 12.729], [7.864, 1.959, 10.997], [1.012, 7.169, 12.593], [1.196, 0.878, 8.6], [7.027, 3.343, 11.171], [10.424, 8.464, 6.178], [8.508, 10.436, 20.589], [3.36, 2.815, 18.945], [1.466, 2.712, 20.83], [8.431, 6.714, 19.199], [10.22, 1.282, 22.725], [3.216, 4.108, 20.429], [5.033, 10.445, 20.596], [8.485, 2.673, 20.846], [5.05, 1.433, 19.1], [10.202, 4.092, 20.41], [10.245, 9.368, 20.35], [6.745, 9.352, 20.394], [6.72, 5.061, 24.113], [10.169, 2.831, 18.852], [4.971, 9.013, 24.478], [5.026, 2.686, 20.879], [4.971, 7.645, 23.008], [3.132, 8.05, 18.808], [3.215, 3.81, 22.528], [6.719, 6.529, 22.719], [10.223, 3.81, 22.531], [10.219, 5.059, 24.116], [3.218, 1.281, 22.722], [8.535, 1.417, 19.084], [4.967, 3.764, 24.478], [1.472, 9.01, 24.479], [6.687, 7.971, 18.941], [10.219, 6.529, 22.723], [3.242, 0.29, 18.972], [1.472, 3.763, 24.49], [1.469, 0.952, 24.54], [8.469, 0.956, 24.539], [1.432, 5.238, 20.666], [8.466, 6.208, 24.537], [6.727, 3.808, 22.53], [4.971, 0.954, 24.532], [8.495, 5.222, 20.646], [4.97, 2.395, 23.007], [6.727, 9.058, 22.524], [1.474, 1.474, 19.108], [1.469, 7.644, 23.005], [1.468, 6.206, 24.537], [8.47, 7.646, 23.005], [1.43, 6.68, 19.261], [6.595, 5.507, 15.141], [4.94, 5.215, 20.579], [6.769, 5.437, 18.891], [1.462, 7.895, 20.861], [10.22, 10.306, 24.111], [3.242, 9.343, 20.415], [1.465, 10.423, 20.628], [3.112, 5.507, 18.777], [3.221, 6.53, 22.723], [6.722, 10.31, 24.109], [10.222, 9.059, 22.524], [6.799, 0.201, 18.768], [6.718, 4.062, 20.43], [8.496, 7.921, 20.847], [1.469, 2.397, 23.014], [8.472, 2.399, 23.012], [3.219, 10.306, 24.109], [8.475, 3.764, 24.489], [10.274, 0.263, 18.777], [8.507, 1.668, 17.014], [3.218, 5.059, 24.114], [6.723, 1.281, 22.72], [4.932, 1.3, 17.022], [4.971, 6.206, 24.54], [8.473, 9.013, 24.481], [4.957, 6.671, 19.124], [3.219, 9.058, 22.522], [10.242, 8.0, 18.804], [9.427, 8.059, 15.459], [1.933, 0.019, 14.828], [0.164, 6.275, 13.708], [10.186, 5.51, 18.752], [3.218, 10.138, 16.766], [5.131, 6.486, 17.061], [5.141, 7.099, 13.448], [6.874, 0.124, 16.325], [8.208, 4.821, 13.227], [4.908, 7.912, 20.838], [8.419, 4.106, 17.151], [3.748, 3.774, 16.63], [6.767, 2.783, 18.868], [2.029, 6.052, 11.955], [0.033, 1.611, 15.717], [1.786, 1.618, 17.152]]}, "structure_after_r2SCAN": {"cell_angstrom": [10.5, 10.5, 30.0], "elements": "O Si Si Si O O O Si O O O O O O O Si O O Si Si O O Si O O Si O O Si O Si O Si O Si O O O Si O O O O O Si Si O O O Si O O O O Si O O Si O O O O O Si O Si O Si Si Si O O O O O Hf O Hf O O Hf Hf Hf Hf Hf O O O Hf O O O O Hf O Hf O O O O O O O O O O O O O Hf O Hf Hf O Hf Hf O O O O Hf Hf O O O Hf O O Hf O Hf Hf Hf O O O Hf O O O O Hf O O Ba O O O Sr O Ba Sr Ba O Sr Ba O O Sr O", "tags": "1110101001101010110001001000111010000111111011110110101010000101001110101111211111112121212222212212122212221221222111112111222111222211221221211111111111111111", "positions_angstrom": [[0.368, 0.457, 12.786], [6.058, 9.943, 10.358], [1.65, 10.177, 13.425], [6.634, 8.382, 7.718], [6.538, 8.487, 15.576], [3.826, 2.789, 9.032], [6.85, 0.858, 10.488], [9.465, 2.589, 8.485], [0.504, 2.255, 8.022], [8.799, 9.695, 11.958], [8.429, 7.45, 10.593], [0.215, 10.23, 7.979], [6.369, 8.952, 11.63], [9.564, 5.928, 6.298], [4.447, 10.256, 10.266], [0.152, 10.073, 6.344], [10.331, 5.476, 10.658], [10.053, 4.31, 15.175], [8.408, 1.641, 6.049], [4.251, 2.934, 7.493], [5.741, 6.997, 7.719], [2.869, 10.208, 12.328], [5.97, 5.375, 7.64], [7.142, 5.053, 6.577], [6.43, 5.89, 11.668], [5.689, 0.572, 6.311], [8.088, 7.968, 7.174], [10.138, 7.206, 8.608], [1.141, 4.881, 11.466], [1.455, 8.525, 13.509], [6.125, 4.704, 10.687], [8.391, 1.663, 7.683], [3.476, 3.308, 10.496], [6.766, 9.087, 9.16], [2.854, 0.858, 6.356], [1.548, 0.157, 5.684], [4.211, 0.313, 5.641], [1.698, 0.686, 10.148], [9.928, 7.016, 10.203], [2.184, 5.107, 14.864], [4.545, 4.397, 10.94], [8.931, 10.635, 14.549], [1.995, 3.95, 10.486], [4.683, 4.481, 7.194], [9.251, 0.35, 13.006], [6.578, 7.044, 16.36], [8.082, 6.962, 17.08], [9.153, 2.267, 10.032], [3.076, 2.492, 6.431], [0.744, 4.921, 14.288], [7.976, 7.539, 13.249], [6.43, 4.784, 9.076], [8.492, 1.716, 12.46], [9.149, 4.119, 8.089], [7.915, 8.333, 11.891], [2.651, 0.53, 7.966], [0.352, 7.915, 11.216], [9.586, 7.378, 7.075], [9.504, 0.503, 5.65], [8.792, 3.213, 5.65], [6.974, 1.133, 5.46], [3.571, 2.002, 11.432], [6.045, 9.573, 6.805], [3.141, 0.508, 10.96], [5.433, 1.809, 7.347], [8.686, 4.574, 6.595], [0.673, 4.094, 12.801], [7.855, 2.017, 10.998], [1.0, 7.305, 12.584], [1.196, 0.878, 8.6], [7.027, 3.398, 11.172], [10.424, 8.464, 6.178], [8.565, 10.852, 20.729], [3.4, 3.218, 19.082], [1.52, 3.139, 20.941], [8.5, 7.121, 19.327], [10.286, 1.712, 22.853], [3.272, 4.533, 20.563], [5.086, 10.866, 20.735], [8.551, 3.094, 20.968], [5.101, 1.842, 19.255], [10.269, 4.504, 20.54], [10.304, 9.778, 20.483], [6.795, 9.75, 20.528], [6.786, 5.491, 24.241], [10.216, 3.237, 18.964], [5.038, 9.443, 24.606], [5.087, 3.11, 20.99], [5.038, 8.075, 23.135], [3.187, 8.47, 18.912], [3.282, 4.24, 22.656], [6.786, 6.958, 22.847], [10.29, 4.24, 22.658], [10.286, 5.489, 24.244], [3.284, 1.711, 22.85], [8.581, 1.814, 19.249], [5.033, 4.193, 24.606], [1.539, 9.439, 24.607], [6.758, 8.399, 19.023], [10.285, 6.959, 22.851], [3.299, 0.703, 19.103], [1.538, 4.192, 24.618], [1.535, 1.382, 24.668], [8.536, 1.386, 24.667], [1.492, 5.669, 20.799], [8.532, 6.637, 24.665], [6.793, 4.238, 22.658], [5.037, 1.384, 24.66], [8.566, 5.643, 20.761], [5.037, 2.825, 23.134], [6.794, 9.488, 22.652], [1.53, 1.883, 19.249], [1.536, 8.074, 23.133], [1.535, 6.636, 24.665], [8.537, 8.076, 23.133], [1.494, 7.097, 19.392], [6.611, 5.804, 15.238], [4.995, 5.638, 20.703], [6.822, 5.86, 19.032], [1.528, 8.33, 20.976], [10.286, 10.736, 24.238], [3.297, 9.755, 20.546], [1.52, 10.858, 20.749], [3.172, 5.914, 18.9], [3.288, 6.96, 22.851], [6.788, 10.739, 24.237], [10.288, 9.488, 22.651], [6.843, 0.614, 18.928], [6.775, 4.48, 20.564], [8.554, 8.339, 20.957], [1.535, 2.827, 23.142], [8.538, 2.829, 23.14], [3.285, 10.736, 24.237], [8.541, 4.194, 24.617], [10.326, 0.67, 18.905], [8.524, 2.01, 17.136], [3.285, 5.488, 24.242], [6.79, 1.71, 22.848], [4.982, 1.677, 17.151], [5.038, 6.636, 24.668], [8.54, 9.442, 24.608], [5.023, 7.075, 19.245], [3.285, 9.488, 22.65], [10.308, 8.407, 18.922], [9.421, 8.246, 15.444], [1.908, 0.162, 14.889], [0.099, 6.412, 13.645], [10.258, 5.91, 18.861], [3.235, 10.544, 16.903], [5.184, 6.859, 17.162], [5.216, 7.299, 13.572], [6.905, 0.418, 16.537], [8.139, 4.899, 13.371], [4.984, 8.336, 20.938], [8.51, 4.446, 17.338], [3.702, 4.137, 16.785], [6.836, 3.198, 18.996], [2.038, 6.188, 11.969], [0.021, 1.827, 15.897], [1.837, 1.997, 17.251]]}, "run_times": ["melt and quench of 2 cells with the learned potential PET-MAD, 64 runs (160 atoms): 2,020 to 5,320 s each on 4 vCPUs (AMD EPYC, Intel Xeon).", "r²SCAN relaxation, 127 runs (160 atoms): 115 to 1,219 s each on 16 vCPUs (AMD EPYC, Intel Xeon).", "HSE06 single point, 4 runs (160 atoms): 393 to 486 s each on 16 vCPUs (AMD EPYC)."]}